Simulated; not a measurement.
{"formula": "NpB4", "space_group": "P4/mbm", "property": "electric field gradients and quadrupole couplings", "method": {"name": "r²SCAN", "program": "dft", "known_error": "In our tests on 74 crystals, none a known magnet or with a U, 83 quadrupole couplings lay typically 10% from the measured ones, but small ones can be far off, and in four salts with nearly degenerate d orbitals Fe's Mössbauer splittings were mostly 1.6 to 3 times too large."}, "notes": ["The gradients are for atoms at rest. Vzz is the tensor's principal value of largest size. A coupling is the size of eQVzz/h, for the isotope's tabulated quadrupole moment Q (Stone, IAEA, INDC(NDS)-0833, 2021). A site's number counts its element's sites in the structure's order.", "Spin–orbit coupling is left out, which can move the gradients at and beside Np. In our tests it moved some heavy elements' by next to nothing, and Bi's in Bi₂Se₃ by over half.", "The gradients are those of the magnetic state, whose order, uneven filling of the orbitals or slight distortion can give a site a gradient or an asymmetry that the structure's symmetry forbids. Where it makes a site's atoms differ, the largest is given. An NQR line leaves out the hyperfine field of that order, which would split it.", "The remaining notes are on the crystal's structure and ground state.", "A partly filled 5f shell has several states in r²SCAN, and a calculation can end in one that is up to 0.1 eV per atom above the lowest, with another gap and another ranking of the magnetic orders. In our tests, r²SCAN's volumes for metals with moments on uranium, plutonium or americium ran from 6% too small to 15% too large.", "The ground state's moments on neptunium are the spins alone, without the orbital moments that spin–orbit coupling brings. The real moments on neptunium, and their order, may be quite different, and in many such metals they vanish.", "DFT can miss strong correlation in the 5f bands of neptunium, so the real states at the Fermi level may be quite different.", "r²SCAN can give a metal moments that are too large, or that the real one lacks, and can choose the wrong order."], "values": {"sites": {"Np": {"Vzz_1e21_V_per_m2": null}, "B1": {"Vzz_1e21_V_per_m2": -0.67, "asymmetry": 0.0, "Vzz_axis": "along c (towards a neighbouring B)", "isotope": "11B", "quadrupole_coupling_size_MHz": 0.661, "highest_NQR_line_MHz": 0.331}, "B2": {"Vzz_1e21_V_per_m2": 1.05, "asymmetry": 0.01, "Vzz_axis": "along c", "isotope": "11B", "quadrupole_coupling_size_MHz": 1.03, "highest_NQR_line_MHz": 0.513}, "B3": {"Vzz_1e21_V_per_m2": -0.7, "asymmetry": 0.56, "Vzz_axis": "at right angles to c (towards a neighbouring B)", "isotope": "11B", "quadrupole_coupling_size_MHz": 0.683, "highest_NQR_line_MHz": 0.359}}}, "structure": {"cell": {"a": 7.129, "c": 4.056}, "sites": [["Np", "4g", 0.1831, 0.6831, 0], ["B", "4e", 0, 0, 0.2021], ["B", "4h", 0.4127, 0.9127, 0.5], ["B", "8j", 0.0397, 0.1759, 0.5]], "relaxed_in": "r²SCAN", "starting_structure": "a calculated one from the Materials Project"}, "ground_state": {"method": "r²SCAN", "program": "dft", "energy_above_hull_meV_per_atom": 0, "magnetic_order": "antiferromagnetic"}, "notes_on_the_results": {"notes": ["In 10²¹ V/m², Vzz comes out as +17.1 (asymmetry 0.33) at Np. That isn't given as a value, since the f shell may be partly filled, and this calculation can't be relied on for which of its orbitals are filled.", "By Löwdin's projections, B1's p orbital along the axis of Vzz holds 0.87 electrons, and the two across it 0.80 each on average; B2's p orbital along the axis of Vzz holds 0.79 electrons, and the two across it 0.87 each on average; B3's p orbital along the axis of Vzz holds 0.86 electrons, and the two across it 0.78 each on average. These counts move charge from anions to cations, so they compare only between sites with like neighbours, and to about 0.03 electron. In our tests an imbalance of under 0.2 electron followed the gradient poorly."]}, "run_times": {"this_property": ["r²SCAN single point with electric field gradients, 2 runs (40 atoms, spin-polarised): 50 s (128 k-points) and 75 s (250 k-points) on 16 vCPUs (AMD EPYC).", "r²SCAN single point (40 atoms, 216 k-points, spin-polarised): 67 s on 16 vCPUs (AMD EPYC).", "Together these used 51 vCPU-minutes."]}}